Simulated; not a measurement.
{"property": "how strain changes a hop's barrier", "host": "quartz-type GeO2", "formula": "GeO2", "defect": "an interstitial Cl", "symbol": "Cl_i", "method": "Plane-wave PAW DFT, in a supercell of 126 sites with one k-point away from Γ, Gaussian smearing of 0.01 eV and no symmetry, at 0 K and without vibrations, dispersion or spin–orbit coupling. The starts are the lowest form and the highest saddle of the lowest path for long-range travel that a search with elastic bands had found in r²SCAN, without strain and with an older build. r²SCAN relaxed the atoms to 0.005 eV/Å without strain, and to 0.01 at each strain of the series. The saddle, to twice those forces, came from a minimum-mode search that tested its curvature and order once but not its ends, and was mostly followed by relaxations across that mode and our own Newton steps along it. HSE06 and PBEsol each moved the atoms again, without strain. Each method has its own lattice and elastic constants, and its cutoff's middle is 570 eV in r²SCAN, 510 eV in HSE06 and 510 eV in PBEsol. Each relaxed cell was searched for lower electronic states. A strained one starts from the unstrained structure and magnetic order, so another form may come lower under strain. Dipoles come from the stress less the perfect supercell's, averaged over the defect's own symmetry. Charged formation energies have Kumagai and Oba's correction, with r²SCAN's static permittivity and its slope in the strain. Their dipoles take the band edge's own slope, in place of the program's estimated offset. A barrier is a plain difference of energies.", "known_error": "This kind missed its check against measurements. The main methods missed five measured migration volumes, all small, by 93% of their mean size on average. Only one was in a host with a gap, germanium, where r²SCAN has the right sign but over twice the size. No saddle's anisotropy was checked. A migration volume can depend on the supercell's size, mostly in oxides and Ge. In r²SCAN a larger supercell changed 13 of 77 migration volumes by over 10% and 0.5 Å³, with a median of 19% among those. Ten of them were among the 32 in oxides, and two among the five in Ge.", "definitions": "Strain and stress are positive in tension. The conventional cell's a lies along x and its b in the plane of x and y, and tensors are listed as xx, yy, zz, yz, xz and xy. The elastic dipole is minus the formation energy's slope in the strain, with the atoms' chemical potentials fixed. The relaxation volume is that energy's slope in the pressure, where 1 Å³ is 6.24 meV/GPa. It's the crystal's change of volume at a fixed number of sites. An atom's listed neighbours are only its nearest, and may leave out bonds that are over about a tenth longer. A charged defect's values depend on where its electrons go, and have the Fermi level tied to the valence band's top unless they name the conduction band. Where a strain splits either edge, dipoles and slopes take its mean. The barrier is the saddle's energy over the lowest form's, which needn't lie beside it, and leaves out the defect's formation. The migration dipole is the saddle's less the mean over the lowest form's orientations, and a positive migration volume means that pressure raises the barrier. Under biaxial strain the crystal is a film on the named plane with a free face, and under uniaxial stress a bar along the named direction with free sides, both by linear elasticity. Slopes are for the printed orientation under each equivalent plane or direction. The series takes at each sign the one that lowers the energy most, as if the defect could turn, and does so for the form and the saddle separately, so it gives the easiest copy of this hop, which needn't be enough for long-range travel. The barrier's slopes hold only while a strain splits the lowest form's orientations by less than kT.", "notes": ["Another saddle on the path lay within 0.15 eV of this one, and could become the highest under strain.", "Another form lay within 0.15 eV of the lowest, and could fall below it under strain.", "This charge needn't be the stable one at a given Fermi level.", "Without strain, one such path runs only along one line, or any equivalent one, and the search found none as low that spreads further."], "host_crystal": {"space_group": "P3_121", "a_b_c_Å": {"r²SCAN": [4.987, 4.987, 5.675], "HSE06": [5.066, 5.066, 5.698], "PBEsol": [4.989, 4.989, 5.691]}, "volume_per_atom_Å3": {"r²SCAN": 13.58, "HSE06": 14.07, "PBEsol": 13.63}, "bulk_modulus_GPa": {"r²SCAN": 40, "HSE06": 37, "PBEsol": 36}, "elastic_constants_in_r²SCAN_GPa": {"C11": 62, "C12": 24, "C13": 25, "C33": 111, "C44": 34, "C66": 19}, "band_gap_eV": {"r²SCAN": 4.22, "HSE06": 5.51, "PBEsol": 3.38}, "gap_under_pressure_meV_per_GPa": {"r²SCAN": 41.7, "HSE06": 56.0, "PBEsol": 31.1}}, "lowest_form": {"charge": -1, "net_spin_μB": 0, "structure_in_r²SCAN": {"point_group_within_0.1_Å": "1", "in_words": "One Cl lies between the sites, with 1 Ge at 2.27 Å and 1 O at 2.70 Å. One O lies between the sites, with 2 Ge at 1.73 to 1.82 Å. One O lies between the sites, with 2 Ge at 1.74 to 1.77 Å. A site of O, which in the perfect crystal has 2 neighbours at a mean 1.75 Å, is empty, with 1 Ge at 1.59 Å and 1 Ge at 2.05 Å from its middle. A site of O, which in the perfect crystal has 2 neighbours at a mean 1.75 Å, is empty, with 1 Ge at 1.49 Å and 1 Ge at 1.82 Å from its middle. The host's other largest moves are O by 0.46 Å, O by 0.42 Å, O by 0.39 Å and O by 0.35 Å.", "nearest_atoms_Å": ["O 0.67 0.20 -0.50", "Cl -1.83 1.09 -1.00", "O 0.88 -1.29 1.59", "Ge -0.41 -0.64 0.56", "Ge 0.31 1.79 -1.30", "Ge 1.85 -0.14 2.45", "O 1.67 -1.33 -2.32", "O 1.98 -0.90 4.03", "O -0.46 3.35 -1.86", "O -4.08 2.49 -0.03"]}, "Bader_charges_and_volumes_in_r²SCAN": "Cl -0.62 e and 22.9 Å³; O -1.26 e and 14.2 Å³; O -1.26 e and 15.4 Å³; the perfect host's Ge +2.56 e and 7.6 Å³; the perfect host's O -1.28 e and 16.6 Å³", "elastic_dipole_eV": {"r²SCAN": [7.9, 11.1, 6.8, -1.2, 0.4, 0.1], "HSE06": [7.0, 9.5, 5.9, -1.1, 0.8, 0.1], "PBEsol": [6.4, 10.0, 5.8, -1.2, 0.0, 0.0]}, "relaxation_volume_Å3": {"r²SCAN": 36.2, "HSE06": 33.6, "PBEsol": 34.5}, "relaxation_volume_with_the_Fermi_level_at_the_conduction_band_Å3": {"r²SCAN": 29.5, "HSE06": 24.6, "PBEsol": 29.5}}, "saddle": {"charge": -1, "net_spin_μB": 0, "structure_in_r²SCAN": {"point_group_within_0.1_Å": "1", "in_words": "One Cl lies between the sites, with 1 Ge at 2.42 Å, 4 O at 2.66 to 2.88 Å and 1 Ge at 2.77 Å. One O lies between the sites, with 2 Ge at 1.74 to 1.77 Å. A site of O, which in the perfect crystal has 2 neighbours at a mean 1.75 Å, is empty, with 2 Ge at 1.75 to 1.79 Å from its middle. The host's other largest moves are O by 0.59 Å, O by 0.55 Å, O by 0.45 Å and O by 0.32 Å.", "nearest_atoms_Å": ["O -0.98 -0.87 -0.01", "Cl 0.97 0.94 0.11", "Ge 0.44 -1.70 -0.58", "Ge -1.06 0.34 1.27", "O -2.96 -1.27 -1.49", "O -2.29 -0.61 2.16", "O 3.42 1.94 0.89", "O 2.35 2.21 -2.06", "O -0.14 0.74 2.76", "O -0.31 3.19 -1.30"]}, "Bader_charges_and_volumes_in_r²SCAN": "Cl -0.67 e and 22.8 Å³; O -1.25 e and 14.1 Å³", "elastic_dipole_eV": {"r²SCAN": [12.3, 7.3, 7.3, 1.7, 0.1, 0.7], "HSE06": [9.7, 7.4, 6.3, 0.8, -0.1, -1.0], "PBEsol": [10.9, 6.3, 6.1, 1.7, 0.4, 0.6]}, "relaxation_volume_Å3": {"r²SCAN": 37.6, "HSE06": 35.0, "PBEsol": 36.2}, "relaxation_volume_with_the_Fermi_level_at_the_conduction_band_Å3": {"r²SCAN": 30.9, "HSE06": 26.0, "PBEsol": 31.3}}, "hop": {"largest_moves_between_its_ends": "O by (0.5, 0.6, -0.6) Å", "barrier_eV": {"r²SCAN": 0.15, "HSE06": 0.13, "PBEsol": 0.12}, "migration_dipole_eV": {"r²SCAN": [2.8, -2.2, 0.5, 1.7, 0.1, 0.7], "HSE06": [1.4, -0.8, 0.4, 0.8, -0.1, -1.0], "PBEsol": [2.7, -1.9, 0.3, 1.7, 0.4, 0.6]}, "migration_volume_Å3": {"r²SCAN": 1.4, "HSE06": 1.4, "PBEsol": 1.7}, "slopes_of_the_barrier": {"meV_per_%_of_biaxial_strain": {"(0 0 1)": {"r²SCAN": -4, "HSE06": -4, "PBEsol": -7}}, "meV_per_%_of_strain_under_uniaxial_stress": {"[1 0 0]": {"r²SCAN": -35, "HSE06": -17, "PBEsol": -33}, "[1 1 0]": {"r²SCAN": 7, "HSE06": 17, "PBEsol": 6}, "[0 1 0]": {"r²SCAN": 24, "HSE06": -5, "PBEsol": 20}}}, "classical_rates_with_an_assumed_prefactor_of_1e13_per_s": {"at_400_°C": "A method's barrier is under 3 kT, so such a rate doesn't apply."}}, "agreement_of_the_methods": "Each of the defect's volumes and slopes has 3 methods. Of the 8 that aren't close to zero, they differ on the sign of 1 (the uniaxial slope for the barrier on [0 1 0]), and their range is a median 20% of the largest size.", "series_in_r²SCAN": {"hydrostatic_pressure": {"volume_change_%": [-1.5, 0.0, 1.5], "pressure_GPa": [0.62, 0.0, -0.58], "lowest_form": {"mean_distance_from_Cl_to_its_1_nearest_Ge_Å": [2.269, 2.27, 2.269]}, "saddle": {"mean_distance_from_Cl_to_its_1_nearest_Ge_Å": [2.418, 2.415, 2.413]}, "barrier_eV": [0.153, 0.148, 0.142]}, "biaxial_strain_on_(0 0 1)": {"strain_%": [-2.0, -1.0, 0.0, 1.0, 2.0], "stress_GPa": [-1.6, -0.77, 0.0, 0.72, 1.4], "volume_change_per_unit_strain": 1.54, "lowest_form": {"mean_distance_from_Cl_to_its_1_nearest_Ge_Å": [2.267, 2.269, 2.27, 2.27, 2.268]}, "saddle": {"mean_distance_from_Cl_to_its_1_nearest_Ge_Å": [2.386, 2.409, 2.415, 2.422, 2.43]}, "barrier_eV": [0.161, 0.152, 0.148, 0.144, 0.139]}, "uniaxial_stress_along_[1 0 0]_unless_another_is_named": {"strain_%": [-1.0, 0.0, 1.0], "stress_GPa": [-0.51, 0.0, 0.51], "volume_change_per_unit_strain": 0.52, "lowest_form": {"direction": ["[1 0 0]", null, "[1 1 0]"], "mean_distance_from_Cl_to_its_1_nearest_Ge_Å": [2.274, 2.27, 2.276]}, "saddle": {"direction": ["[0 1 0]", null, "[1 0 0]"], "mean_distance_from_Cl_to_its_1_nearest_Ge_Å": [2.428, 2.415, 2.416]}, "barrier_eV": [0.135, 0.148, 0.129]}}, "run_times": ["r²SCAN relaxation and search for lower states of the perfect supercell, in the DFT code (126 atoms): 163 s on 8 vCPUs (AMD EPYC).", "r²SCAN relaxation and search for lower states, in the DFT code (127 atoms): 144 s on 8 vCPUs (Intel Xeon).", "r²SCAN relaxations and searches for lower states under strain of the perfect supercell, in the DFT code, 5 runs (126 atoms): 282 to 510 s each on 8 vCPUs (AMD EPYC).", "r²SCAN relaxations and searches for lower states under strain, in the DFT code (127 atoms): 1,342 s on 8 vCPUs (Intel Xeon).", "r²SCAN saddle search and search for lower states, in the DFT code (127 atoms): 701 s on 8 vCPUs (Intel Xeon).", "r²SCAN saddle searches and searches for lower states under strain, in the DFT code (127 atoms): 1,109 s on 8 vCPUs (Intel Xeon).", "HSE06 relaxation and search for lower states of the perfect supercell, in the DFT code (126 atoms): 28 s on one H200.", "HSE06 relaxation and search for lower states, in the DFT code (127 atoms): 32 s on one H100.", "HSE06 saddle search and search for lower states, in the DFT code (127 atoms): 32 s on one H100.", "PBEsol relaxation and search for lower states of the perfect supercell, in the DFT code (126 atoms): 83 s on 8 vCPUs (AMD EPYC).", "PBEsol relaxation and search for lower states, in the DFT code (127 atoms): 212 s on 8 vCPUs (Intel Xeon).", "PBEsol saddle search and search for lower states, in the DFT code (127 atoms): 146 s on 8 vCPUs (AMD EPYC 9755)."]}